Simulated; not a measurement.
{"formula": "LiHoSe2", "space_group": "R-3m", "property": "orbital make-up of the electronic states", "method": {"name": "r²SCAN, with Löwdin's projections of the states", "program": "our DFT code", "known_error": "In our tests on 61 crystals, our DFT code and VASP agreed within 0.05 eV on a centre and 1 point on a share nine times in ten, but another choice of orbitals often changes a share by 10 to 60% of itself, and typically moves a centre by 0.1 eV, or by 0.3 for an early metal's d and 0.7 for a metal's p."}, "notes": ["Our DFT code projects the states on free atoms' orbitals, made orthogonal by Löwdin's method, and our own script averages over energy, so counts and shares are approximate.", "A shell's centre is the mean energy of the middle 80% of its filled states, over all its element's atoms, and its marks are the means around their 10% and 90% points. Its count includes its share of the bonds, so a formally empty shell has one too.", "Energies are from the valence-band top, and states are counted down to −17 eV. A shell may have gaps between its marks, so its centre is a mean and needn't be a level. Weight in a distant band can pull a mark far out, and the centre too.", "The shares of the highest filled and the lowest empty state are means over any states that are degenerate with them. Those within 0.3 eV can differ, since a flatter band nearby can outweigh that state.", "The rest of the states lies in shells that aren't named, such as most elements' outer s, or in no orbital, as between the atoms. Most metals' empty p shells aren't projected on, so their neighbours' counts and shares take in part of that weight.", "The d shell of Ho is wide enough to take in part of the neighbours' states, so its weight in the filled states can be too high.", "These states are calculated without spin–orbit coupling, which would split Se 4p.", "The remaining notes are on the crystal's structure and ground state.", "Ho is calculated as trivalent, with its 4f electrons held in the core, so their moment and levels are left out. Its PAW file is pslibrary's, regenerated with an added f projector that was set by agreement with VASP.", "The gap in r²SCAN is typically 20 to 30% too narrow, by our tests."], "caution": "The crystal's structure or ground state is in some doubt; see the notes after the results.", "structure": {"cell": {"a": 4.036, "c": 19.444}, "sites": [["Li", "3a", 0, 0, 0], ["Ho", "3b", 0, 0, 0.5], ["Se", "6c", 0, 0, 0.2501]], "relaxed_in": "r²SCAN", "starting_structure": "a calculated one from the Materials Project"}, "values": {"filled_shells": {"Ho 5d": {"electrons_per_atom": 1.8, "centre_eV": null, "lower_mark_eV": null, "upper_mark_eV": -1.2}, "Se 4p": {"electrons_per_atom": 4.9, "centre_eV": -1.91, "lower_mark_eV": -3.3, "upper_mark_eV": -0.7}}, "shares_within_0.3_eV_of_the_valence_band_top_percent": {"Se 4p": 96, "Ho 5d": 2, "the rest": 2}, "shares_within_0.3_eV_of_the_conduction_band_bottom_percent": {"Ho 5d": 82, "Se 4p": 9, "the rest": 9}, "shares_of_the_highest_filled_state_percent": {"Se 4p": 98, "the rest": 2}, "shares_of_the_lowest_empty_state_percent": {"Ho 5d": 84, "Se 4p": 8, "the rest": 8}}, "ground_state": {"method": "r²SCAN", "program": "our DFT code", "energy_above_hull_meV_per_atom": 0, "magnetic_order_without_4f_moments": "none"}, "notes_on_the_results": {"notes": ["Part of Ho 5d lies far down, among the s bands, which pull its lower mark down to −11.3 eV, and can pull its centre too, which comes out at −3.08 eV, so neither is given as a value.", "The remaining notes are on the crystal's structure and ground state.", "Learned potentials relaxed some other structures of this formula and put them higher, and DFT didn't calculate them, so one may still be lower."]}, "run_times": {"this_property": ["Our DFT code, r²SCAN single point with density of states (4 atoms, 7×7×7 k-mesh, 16×16×16 k-mesh for the density of states): 21 s on 4 vCPUs (AMD EPYC)."]}}